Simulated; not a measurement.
{"formula": "BaAlGeH", "space_group": "P3m1", "property": "refractive index and optical absorption", "method": {"name": "r²SCAN by independent particles, moved to HSE06's gap, without excitons, local fields, phonons or spin–orbit coupling", "program": "dft", "known_error": "In our tests on 54 crystals with direct gaps over 1.2 eV, it missed the refractive index measured below the gap by 3% on average, while Abbe numbers were about a quarter too high, and absorption near the edge was often only half the measured."}, "notes": ["The onsets share the error of HSE06's gap. In our tests on 150 semiconductors to which it gave 1 to 4 eV, HSE06 missed the measured gap by 0.3 eV on average, and was up to about 1 eV too narrow in ionic ones.", "Coordinates of k are in the reciprocal axes of the conventional cell."], "caution": "Some of these results are doubtful; see the notes after them.", "values": {"refractive_index_at_long_wavelengths": 3.44, "electronic_permittivity": 11.8, "refractive_index_at_589_nm": 4.71, "refractive_index_at_589_nm_by_polarisation": {"across c": 5.1, "along c": 3.82}, "birefringence_at_long_wavelengths": 0.362, "birefringence_at_589_nm": 1.282, "abbe_number": null, "onset_of_direct_absorption_at_1_per_μm_eV": 1.64, "onset_above_band_gap_eV": 0.43, "onset_of_direct_absorption_at_10_per_μm_eV": 1.85, "direct_absorption_at_589_nm_per_μm": 18, "efficiency_of_an_ideal_solar_cell_0.5_μm_thick_by_direct_absorption_percent": 20.2}, "structure": {"cell": {"a": 4.345, "c": 5.264}, "sites": [["Ba", "1a", 0, 0, 0], ["Al", "1b", "1/3", "2/3", 0.4603], ["Ge", "1c", "2/3", "1/3", 0.5478], ["H", "1b", "1/3", "2/3", 0.1334]], "relaxed_in": "r²SCAN", "starting_structure": "a measured one, of the deuterated compound, from the Crystallography Open Database"}, "ground_state": {"method": "r²SCAN", "program": "dft", "energy_above_hull_meV_per_atom": 0, "magnetic_order": "none"}, "notes_on_the_results": {"notes": ["Every transition is moved up by 0.21 eV, which makes the least direct gap 1.64 eV, as in HSE06. The band gap in HSE06 is 1.21 eV, and without phonons nothing is absorbed between the two.", "The transition across r²SCAN's least direct gap, at a point near k = (0.42, 0, 0.14), is allowed: its Kane energy 2|p|²/m is 1.13 eV, as a mean over polarisations (0.86 across c and 1.7 along c).", "Up to 9 eV, the mean ε₂, smoothed, has a peak of 19 at 2.9 eV.", "Light of 589 nm lies above the direct gap, so the index there is the real part of a complex one, which we haven't tested and which can change fast with the wavelength. The mean index rises by 0.2408 from 656 to 486 nm, for an Abbe number of 15.4, which doesn't count, since the crystal absorbs at or near those wavelengths.", "Sunlight (AM1.5G) offers 39.6 mA/cm² above the band gap of 1.21 eV, of which a film 500 nm thick on a mirror, with no reflection at its front, absorbs 24.4 by direct transitions. With only the radiative loss of a perfect absorber with that gap, a film's efficiency would be 20.2%. With so indirect a gap a real film also absorbs with a phonon's help, as silicon does, and could be far more efficient.", "Spin–orbit coupling, which is left out, narrows the band gap by 0.06 eV, and may move the onsets by as much.", "The remaining notes are on the crystal's structure and ground state.", "At its size, the gap in r²SCAN is typically 20 to 40% too narrow, by our tests, and can be under half the real one."]}, "run_times": {"this_property": ["HSE06 single point with band energies (4 atoms, 180 k-points, bands at 5 k-points): 7 s on 16 vCPUs (AMD EPYC).", "r²SCAN single point with independent-particle optics, 2 runs (4 atoms, 243 k-points): 7 s (1 k-point for the optics, 12 empty bands) and 22 s (23 empty bands) on 4 vCPUs (AMD EPYC).", "Together these used 3.8 vCPU-minutes."]}}